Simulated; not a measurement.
{"formula": "BaAu9In2", "space_group": "R-3m", "property": "orbital make-up of the electronic states", "method": {"name": "r²SCAN, with Löwdin's projections of the states", "program": "our DFT code", "known_error": "In our tests on 61 crystals, our DFT code and VASP agreed within 0.05 eV on a centre and 1 point on a share nine times in ten, but another choice of orbitals often changes a share by 10 to 60% of itself, and typically moves a centre by 0.1 eV, or by 0.3 for an early metal's d and 0.7 for a metal's p."}, "notes": ["Our DFT code projects the states on free atoms' orbitals, made orthogonal by Löwdin's method, and our own script averages over energy, so counts and shares are approximate.", "A shell's centre is the mean energy of the middle 80% of its filled states, over all its element's atoms, and its marks are the means around their 10% and 90% points. Its count includes its share of the bonds, so a formally empty shell has one too.", "Energies are from the Fermi level, and states are counted down to −12 eV, or −17 for Ba 5p, In 5s and In 5p. A shell may have gaps between its marks, so its centre is a mean and needn't be a level. Weight in a distant band can pull a mark far out, and the centre too.", "Densities of states are of both spins, and are converged to about 5%, except beside narrow peaks and in dips. Those at the Fermi level are averaged over about 0.1 eV, so beside a steep edge they take in its tail.", "The rest of the states lies in shells that aren't named, such as most elements' outer s, or in no orbital, as between the atoms. Most metals' empty p shells aren't projected on, so their neighbours' counts and shares take in part of that weight.", "The empty d shell of Ba is projected on for the shares, and not for the counts.", "The d shell of Ba is wide enough to take in part of the neighbours' states, so its weight at the Fermi level can be too high.", "These states are calculated without spin–orbit coupling, which would split Au 5d, Ba 5p and In 5p."], "structure": {"cell": {"a": 5.754, "c": 26.675}, "sites": [["Ba", "3a", 0, 0, 0], ["Au", "3b", 0, 0, 0.5], ["Au", "6c", 0, 0, 0.3338], ["Au", "18h", 0.1637, 0.8363, 0.2474], ["In", "6c", 0, 0, 0.1478]], "relaxed_in": "r²SCAN", "starting_structure": "a calculated one from the Alexandria database"}, "values": {"filled_shells": {"Ba 5p": {"electrons_per_atom": 6.0, "centre_eV": -13.84, "lower_mark_eV": -13.9, "upper_mark_eV": -13.2}, "Au 5d": {"electrons_per_atom": 9.7, "centre_eV": -4.57, "lower_mark_eV": -6.3, "upper_mark_eV": -2.8}, "In 5s": {"electrons_per_atom": 1.5, "centre_eV": -4.71, "lower_mark_eV": -8.0, "upper_mark_eV": -1.2}, "In 5p": {"electrons_per_atom": 2.1, "centre_eV": -3.53, "lower_mark_eV": -7.4, "upper_mark_eV": -0.3}}, "states_at_the_fermi_level_per_eV_per_atom": 0.34, "mean_states_per_eV_per_atom_in_ranges_from_the_fermi_level": {"−1.5 to 0 eV": 0.29, "−0.3 to 0 eV": 0.37, "0 to 0.3 eV": 0.39, "0 to 1.5 eV": 0.36}, "shares_at_the_fermi_level_percent": {"In 5p": 24, "Au 5d": 20, "Ba 5d": 10, "In 5s": 8, "the rest": 38}, "states_at_the_fermi_level_per_eV_per_atom_of_its_element": {"Ba 5d": 0.39, "Au 5d": 0.09, "In 5s": 0.16, "In 5p": 0.48}}, "ground_state": {"method": "r²SCAN", "program": "our DFT code", "energy_above_hull_meV_per_atom": 64, "magnetic_order": "none"}, "notes_on_the_results": {"notes": ["Within 1.5 eV of the Fermi level the density of states, per eV and atom and averaged over about 0.1 eV, is highest (0.45) at +0.25 eV. Within 1.5 eV of the Fermi level it is lowest (0.076) at −1.45 eV."]}, "run_times": {"this_property": ["Our DFT code, r²SCAN single point with density of states, 2 runs (12 atoms, 7×7×7 k-mesh, 14×14×14 k-mesh for the density of states): 31 to 73 s each on 16 vCPUs.", "Of these, the runs added for the analysis of the shells (methods run: r²SCAN) used 8.3 vCPU-minutes.", "Of these, the runs added for the analysis of the Fermi level (methods run: r²SCAN) used 19 vCPU-minutes.", "A calculation may also rest on runs that weren't added for it."]}}